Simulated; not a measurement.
{"formula": "NiFeN", "space_group": "P4/mmm", "property": "relaxed structure and formation energy", "method": {"name": "r²SCAN", "program": "dft", "known_error": "On magnetic metals in our tests, it missed measured formation enthalpies by 0.08 eV per atom and volumes by 2% on average. Its competing phases and elements may have used one too. Put on one zero, their energies agreed within 0.13 meV per atom in nine of ten, but about one magnetic run in fifty ended in another state."}, "notes": ["A learned potential took the relaxation's first steps, and DFT finished it. No distortion of lower symmetry was looked for, except any that an order of spins or orbitals brings, so the crystal may be unstable against one.", "The hull is built from a list of measured and predicted phases of these elements, in the same method. Most of those were relaxed by a learned potential and then loosely by DFT, which in a few left the potential's cell as it was.", "In our tests the cohesive energies of 22 transition metals missed by 0.4 eV per atom on average, and a compound carries its elements' errors in proportion.", "The states at the Fermi level are averaged over about 0.1 eV.", "Our list of phases has no other structure of this formula, so none was compared.", "r²SCAN can give a metal moments that are too large, or that the real one lacks, and can choose the wrong order."], "caution": "Some of these results are doubtful; see the notes after them.", "structure": {"cell": {"a": 2.805, "c": 3.712}, "sites": [["Ni", "1a", 0, 0, 0], ["Fe", "1d", 0.5, 0.5, 0.5], ["N", "1b", 0, 0, 0.5]], "relaxed_in": "r²SCAN", "before_relaxation": {"source": "a calculated one from the Materials Project", "space_group": "P4/mmm", "cell": {"a": 2.801, "c": 3.734}, "sites": [["Ni", "1a", 0, 0, 0], ["Fe", "1d", 0.5, 0.5, 0.5], ["N", "1b", 0, 0, 0.5]]}}, "values": {"formation_energy_eV_per_atom": -0.03, "energy_above_hull_meV_per_atom": 97, "cohesive_energy_eV_per_atom": 4.73, "band_gap_eV": 0.0, "states_at_fermi_level_per_eV_per_atom": 0.58, "unenhanced_sommerfeld_coefficient_mJ_per_K2_per_mol_of_atoms": 1.36, "density_g_per_cm3": 7.31, "volume_Å3_per_atom": 9.74, "magnetic_order": "ferromagnetic", "kind_of_order_is_decided_in_this_method": false, "net_moment_μB_per_formula_unit": 2.88, "dimensions_of_bonding": 3, "is_polar": false, "nearest_neighbours_Å": {"Ni–N": 1.86, "Fe–N": 1.98}, "neighbours": {"Ni": "2 N at 1.86 Å (180° apart) and 8 Fe at 2.72 Å", "Fe": "4 N at 1.98 Å, 8 Ni at 2.72 Å and 4 Fe at 2.81 Å", "N": "2 Ni at 1.86 Å and 4 Fe at 1.98 Å [NNi₂Fe₄ octahedron]"}, "shortest_distances_of_other_pairs_Å": {"Ni–Ni": 2.81}, "lowest_mixture_of_other_formulas": [{"formula": "FeN", "space_group": "F-43m", "share_of_atoms": 0.444, "formation_energy_eV_per_atom": -0.15, "structure_is_from": "the Materials Project"}, {"formula": "FeNi3", "space_group": "Pm-3m", "share_of_atoms": 0.444, "formation_energy_eV_per_atom": -0.13, "structure_is_from": "the Materials Project"}, {"formula": "N2", "space_group": "Pa-3", "share_of_atoms": 0.111, "formation_energy_eV_per_atom": -0.016, "structure_is_from": "the Materials Project"}], "energy_above_that_mixture_meV_per_atom": 97}, "notes_on_the_results": {"notes": ["The formation energy is relative to ferromagnetic fcc Ni, ferromagnetic bcc Fe and N₂ molecules.", "The relaxed crystal is itself among the listed phases, one from the Materials Project, and the Materials Project or the COD lists a sample in its space group.", "The magnetic order is undecided, since the lowest states are too close to rank with confidence."]}, "run_times": {"relaxation_and_ground_state": ["r²SCAN single point, 12 runs: from 5 s (3 atoms, 294 k-points, spin-polarised) to 11 s (6 atoms, 686 k-points, spin-polarised, light settings) on 4 vCPUs (AMD EPYC), summing to 87 s.", "r²SCAN single point, 4 runs (spin-polarised): from 9 s (12 atoms, 384 k-points, light settings) to 34 s (12 atoms, 1,728 k-points) on 16 vCPUs (AMD EPYC), summing to 68 s.", "r²SCAN relaxation (3 atoms, 1,280 k-points, spin-polarised, 6 steps): 11 s on 4 vCPUs (AMD EPYC).", "r²SCAN relaxation, 4 runs (spin-polarised): from 11 s (6 atoms, 704 k-points, 7 steps) to 16 s (3 atoms, 6,912 k-points, 6 steps) on 16 vCPUs (AMD EPYC), summing to 58 s.", "r²SCAN single point with band energies (3 atoms, 6,912 k-points, bands at 603 k-points, spin-polarised): 23 s on 4 vCPUs (AMD EPYC).", "Together these used 42 vCPU-minutes."]}}